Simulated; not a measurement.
{"formula": "Ba2Mg3AuSn4", "space_group": "P-4m2", "property": "electric field gradients and quadrupole couplings", "method": {"name": "r²SCAN", "program": "dft", "known_error": "In our tests on 74 crystals, 83 quadrupole couplings of various elements lay typically 10% from the measured ones, and within 25% four times in five, though small ones can be far off."}, "notes": ["Spin–orbit coupling is left out, which can move the gradients at and beside Au and Sn. In our tests it moved some heavy elements' by next to nothing, and Bi's in Bi₂Se₃ by over half."], "caution": "Some of these results are doubtful; see the notes after them.", "structure": {"cell": {"a": 4.845, "c": 12.045}, "sites": [["Ba", "2g", 0, 0.5, 0.2407], ["Mg", "1a", 0, 0, 0], ["Mg", "2g", 0, 0.5, 0.637], ["Au", "1b", 0.5, 0.5, 0], ["Sn", "1c", 0.5, 0.5, 0.5], ["Sn", "1d", 0, 0, 0.5], ["Sn", "2g", 0, 0.5, 0.8717]], "relaxed_in": "r²SCAN", "starting_structure": "a calculated one from the Alexandria database"}, "values": {"sites": null}, "ground_state": {"method": "r²SCAN", "program": "dft", "energy_above_hull_meV_per_atom": 84, "magnetic_order": "none"}, "notes_on_the_results": {"notes": ["The gradients are for atoms at rest. Vzz is the tensor's principal value of largest size, in 10²¹ V/m², and η its asymmetry. C_Q is the size of eQVzz/h, for ¹⁹⁷Au, which has spin 3/2 and Q = +547 mb (Stone, IAEA, INDC(NDS)-0833, 2021). A site's number counts its element's sites in the structure's order. None is given as a value, since a gradient at Au didn't settle.", "The gradient at Au didn't settle, since its Vzz of about −0.16 changes by 0.18 on a coarser mesh of k-points.", "Vzz at other sites: Ba +2.17, Mg1 −0.60, Mg2 −0.94, Sn1 −24.2, Sn2 −25.0, Sn3 +10.6.", "At another element's site that isn't called unsure, a coarser mesh of k-points may change the gradient by up to a quarter, or by 0.04 × 10²¹ V/m² where it is small."]}, "run_times": {"this_property": ["r²SCAN single point with electric field gradients, 2 runs (10 atoms, 800 eV cutoff): 61 s (726 k-points) and 81 s (1,440 k-points) on 16 vCPUs (AMD EPYC)."]}}